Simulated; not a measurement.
{"formula": "Y4Sb3", "space_group": "I-43d", "property": "surface energy and work function", "of": {"face": "(1 1 0)", "terminations": ["Sb, with Y at 0.68 Å beneath it as cut", "Y, with Sb at 0.13 Å beneath it as cut"]}, "method": {"name": "r²SCAN+rVV10 on a slab", "program": "dft", "known_error": "In our r²SCAN tests on four faces of Fe and Ni, work functions were 0.25 to 1.0 eV too low, and Fe's mean surface energy matched measurement; other magnets' are untested."}, "notes": ["The slab was started in the crystal's magnetic order, and no other was tried at the face.", "The surface stress is rough: in our test on one face of a metal, it went from 0.8 to 1.9 N/m with the mesh and the thickness.", "The cut breaks 20.1 Y–Sb (3.08 to 3.29 Å) and 6.7 Y–Y (3.52 Å) bonds per nm², for the two new faces together.", "The slab's two sides differ, so its energy and stress are their means, and any pair of numbers is in the order of the terminations.", "The slab is bare and stoichiometric. A learned potential (PET-OMat) chose its cut and starting positions, from which r²SCAN+rVV10 relaxed it, with its middle held. A reconstruction may have been missed, and no other thickness was tried.", "The values leave out spin–orbit coupling."], "caution": "The crystal's structure or ground state is in some doubt; see the notes after the results.", "structure": {"cell": {"a": 9.19}, "sites": [["Y", "16c", 0.0724, 0.0724, 0.0724], ["Sb", "12a", 0.375, 0, 0.25]], "relaxed_in": "r²SCAN+rVV10", "starting_structure": "a calculated one from the Materials Project", "slab": {"atoms": 28, "thickness_A": 13.0, "surface_cell": {"a": 7.96, "b": 7.96, "gamma": 109.5}}}, "values": {"mean_surface_energy_J_per_m2": 1.15, "work_function_eV": [3.91, 3.27], "mean_tensile_surface_stress_averaged_over_directions_N_per_m": 0.5, "outer_atoms_move_out_from_slab_middle_A": [{"Sb": -0.09}, {"Y": -0.21}]}, "ground_state": {"method": "r²SCAN+rVV10", "program": "dft", "energy_above_hull_meV_per_atom": 34, "magnetic_order": "ferromagnetic"}, "notes_on_the_results": {"notes": ["Another cut of this face gives 1.15 J/m², as the mean of its two sides.", "Another cut of this face gives 1.21 J/m².", "The remaining notes are on the crystal's structure and ground state.", "DFT often gives a metal weak moments that the real one lacks, so this one's may not be real."]}, "run_times": {"this_property": ["The learned potential PET-OMat, first guess at the structure, which DFT may not use (14 atoms): 9 s on 4 vCPUs (Intel Xeon).", "The learned potential PET-OMat, screening and relaxations of candidate slabs, 3 runs (at most 96 atoms): from 50 s (1 face) to 2.4 min (8 faces) on 16 vCPUs (AMD EPYC), summing to 4.5 min.", "r²SCAN+rVV10 relaxation in a fixed cell, 6 runs (spin-polarised, cell with vacuum): from 3.2 min (42 atoms, 16 k-points, 5 steps) to 12 min (56 atoms, 15 k-points, 5 steps) on 16 vCPUs (AMD EPYC), summing to 42 min.", "r²SCAN+rVV10 relaxation in a fixed cell, 2 runs (84 atoms, spin-polarised, cell with vacuum): 5.2 min (8 k-points, 5 steps) and 8.1 min (9 k-points, 6 steps) on 32 vCPUs (AMD EPYC).", "r²SCAN+rVV10 single point, 14 runs (spin-polarised): from 2.0 min (14 atoms, 490 k-points) to 15 min (84 atoms, 18 k-points, cell with vacuum) on 16 vCPUs (AMD EPYC), summing to 99 min.", "Together these used 46 vCPU-hours.", "These runs were for 8 cuts of its faces together."]}}